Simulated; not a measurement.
{"formula": "HfNiPtIn", "space_group": "F-43m", "property": "plasma frequency and Fermi velocity", "method": {"name": "r²SCAN", "program": "The DFT code and BoltzTraP2 26.3.1", "known_error": "In our tests on 28 metals, its plasma frequencies missed the measured ones by 13% in the median and were mostly too high, most of all in the magnets Fe and FeSn, at 1.7 and 2.6 times the measured."}, "notes": ["BoltzTraP2 interpolated the bands from 120 irreducible k-points. The sums over the Fermi surface are at 300 K, without spin–orbit coupling. The plasma frequency is Drude's, unscreened. All electrons are taken to have one mean free path λ, which isn't calculated. Correlations that make electrons heavier are left out."], "values": {"plasma_frequency_eV": 4.91, "rms_fermi_velocity_1e5_m_per_s": 5.14, "resistivity_times_mean_free_path_1e-16_ohm_m2": 10.7}, "structure": {"cell": {"a": 6.427}, "sites": [["Hf", "4a", 0, 0, 0], ["Ni", "4c", 0.25, 0.25, 0.25], ["Pt", "4d", 0.75, 0.75, 0.75], ["In", "4b", 0.5, 0.5, 0.5]], "relaxed_in": "r²SCAN", "starting_structure": "a calculated one from the Open Quantum Materials Database"}, "ground_state": {"method": "r²SCAN", "program": "dft", "energy_above_hull_meV_per_atom": 80, "magnetic_order": "none"}, "notes_on_the_results": {"notes": ["On their own k-mesh, these sums have 0.58 states per eV and atom at the Fermi level."]}, "run_times": {"this_property": ["r²SCAN single point with band energies, 3 runs (4 atoms, 9×9×9 k-mesh): from 8 s (bands at 47 k-points) to 23 s (bands at 320 k-points) on 4 vCPUs (AMD EPYC), summing to 42 s.", "BoltzTraP2, band interpolation and Boltzmann transport, 2 runs (4 atoms, 4 bands): 6 s (120 irreducible k-points) and 7 s (47 irreducible k-points) on 4 vCPUs (Intel Xeon).", "Together these used 3.7 vCPU-minutes."]}}